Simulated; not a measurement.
{"title": "HF replacing OH on (*O)₂Si(OH)₂, with H₂O as the proton's relay, on amorphous SiO₂ with 4.1 OH per nm², at site 2", "sort": "exchange of an end group", "process": "chemical etching, by neutral molecules or atoms in a vacuum, with no ions, light or solvent", "equation": "(*O)₂Si(OH)₂ + HF(g) + H₂O(g) → (*O)₂SiF(OH) + H₂O(g) + H₂O(g)", "notation": "A star marks an atom that is bound to the rest of the solid, a dot a dangling bond, and (g) one molecule or atom in the gas.", "surface": "amorphous SiO₂ with 4.1 OH per nm². The values are those of this slab's site 2 alone, and a glass's other sites can differ widely, even with the same formula.", "molecules": ["HF, hydrogen fluoride", "H₂O, water"], "series": [{"series": "A molecule breaks one of a surface atom's bonds (the etchant: HF; the surface: amorphous SiO₂ with 4.1 OH per nm²; the site: 2; the bond: to OH; the atom's end groups: (OH)₂; the atom's bonds to the solid: 2)", "what_changes": "the proton's relay", "here": "H₂O"}, {"series": "A molecule breaks one of a surface atom's bonds (the etchant: HF; the proton's relay: H₂O; the surface: amorphous SiO₂ with 4.1 OH per nm²; the site: 2; the atom's bonds to the solid: 2; the kind of bond: an end group's)", "what_changes": "the atom's end groups", "here": "(OH)₂, bond to OH"}, {"series": "A molecule breaks one of a surface atom's bonds (the etchant: HF; the proton's relay: H₂O; the atom's end groups: (OH)₂; the atom's bonds to the solid: 2; the kind of bond: an end group's)", "what_changes": "the surface and its site", "here": "amorphous SiO₂ with 4.1 OH per nm²; site 2; (*O)₂Si(OH)₂; bond to OH"}], "method": {"slab": "The slab was cut from a glass that the learned potential PET-MAD-S 1.6 quenched from the melt, and that r²SCAN+rVV10 relaxed to zero stress. Its lower part is held, and the cut bonds there are capped with H or OH. That potential chose which silanols to condense, and annealed the top, and r²SCAN+rVV10 then chose among several forms. For this record DFT relaxed all but the 34 held atoms of the slab's 101 (Si₂₉H₁₂O₆₀), in a periodic cell of 12.05 by 12.04 Å at 91° (1.45 nm²) that is 25 Å high.", "dft": "Plane-wave PAW DFT, with a cutoff of 570 eV (around which the plane waves fade out), the Γ point alone, Gaussian smearing of 0.01 eV and a dipole correction. Each gas is one molecule in a box, at the same cutoff. Structures were converged on r²SCAN+rVV10's own forces, to 0.03 eV/Å unless a doubt says otherwise, by our optimiser, in which a learned potential only chooses the next point. Each energy is then a single point with a search for lower electronic states, magnetic ones included. The values in HSE06-D3(BJ), rev-vdW-DF2, RPBE and ωB97M-V are such single points on r²SCAN+rVV10's structures, and not those methods' own minima or saddles. RPBE has no dispersion term, so can put a state that dispersion binds, as it does a large adsorbed molecule, far too high.", "search": "Paths were searched with the potential PET-MAD (PET-MAD-S 1.6, learned from r²SCAN without spin), with D3(BJ) added. From 2 choices of reacting atoms it relaxed 179 poses with the bonds half made, tried to climb from 26 of them to saddles, and drove the bonds from 16 other starts, and found 19 paths, repeats included. 6 of the lowest paths were then tried in DFT. The record gives one that runs downhill from the gas if there is one, and otherwise the lowest, preferring those without side reactions. Each saddle has a negative curvature in DFT, and was followed down on both sides. A lower path, or another reaction altogether, may exist. Any barrier between the gas and the path's start wasn't searched for in DFT. Beside those counts, a second search from 40 new starts, with another learned potential, offered DFT two further paths. The lowest product was also sought by a second search, from new starts. Adsorbed forms were then sought again, by 234 relaxations on PET-MAD, this time also keeping those in which a proton passes to a base. DFT relaxed none of the new forms.", "clusters": "A value “on a cluster” is the slab's in ωB97M-V, plus the named method's less ωB97M-V's on H7FO5Si, which is cut from each structure around the reacting atoms, with H on its 2 cut bonds. A gas is its own cluster. Those runs are the DFT code's, all-electron and scalar-relativistic, with the functionals in x2c-TZVPPall with added diffuse functions, and with no counterpoise correction. CCSD(T) is on restricted Hartree–Fock orbitals, with a frozen core and frozen natural orbitals, in x2c-TZVPPall, and MP2 adds the step to x2c-QZVPPall with diffuse functions, without extrapolating. Whatever the cluster leaves out, such as most of a molecule's binding by dispersion, stays the hybrid's. As a test of the cut, the change from r²SCAN+rVV10 to ωB97M-V in the barrier differs by 0.04 eV between cluster and slab, or 6% of that value. The lowest product has a cluster of its own, around its reacting atoms and any other changed bonds, which is cut from the surface before the step too. No test of that cut is given.", "zero_point_terms": "They are harmonic, from the vibrations of 12 atoms at and around the reacting bonds, with all the others held.", "warnings": "The optimiser's points go through the program's interface for dynamics, which can warn of a trajectory's energy whenever the search jumps to an unrelated structure. A real change of electronic state at a given structure shows against its single point, and is then listed as a doubt."}, "known_errors": ["Where 17 saddles from the same search were set against experiments, mostly for small molecules on silicon and metals, r²SCAN+rVV10's energy from the gas was off by 0.38 eV on average (70% of their mean size), and too low in 16. Against seven measured activation energies of eliminations from silanes, halodisilanes and germanes in the gas, r²SCAN+rVV10 with zero-point terms was off by 0.18 eV on average (8%), and missed our mark on the changes between like reactions (0.28 eV off, or about 100% of their mean size). On those molecules ωB97M-V (7%) and CCSD(T) (5%) met our marks. The highest step of one atom's removal didn't predict the measured activation energies of eight whole etches of Si and SiO₂, and missed our mark. Three of those, all by halogens or their atoms, had a stage for which no path to a stable product was found, and the other five were off by 0.8 eV on average (about 80%).", "In a random 44 steps with a whole barrier, a harder search from another seed moved that by a mean 0.04 eV (3%), and lowered no highest saddle by over 0.05 eV, but in two it found only a barrier 0.3 or 0.5 eV (5 or 48%) higher. Of eight with a partial or stray path, it lowered one by 1.05 eV (75% of those barriers' mean). Of 11 with no barrier, it gave a saddle in one. ", "Energies are electronic ones, extrapolated to no smearing, with no zero-point, thermal or entropy terms and no spin–orbit coupling. They hold for this slab and coverage, and the slab's size wasn't varied for this case.", "A lower adsorbed form may still lie nearby. "], "doubts": ["This is one patch of 1.5 nm² of one glass, whose sites differ from each other and from other patches'. It has strained small rings, and hollows about 5 Å deep."], "reacting_bonds": {"mechanism_searched": "The reacting Si atom gains F, and the O atom from which it parts gains H. The proton goes by way of H₂O, which takes it and gives up one of its own.", "site_and_mechanism": "by a relay", "bonds_to_form": ["Si72–F102", "O104–H103", "O94–H105"], "bonds_to_break": ["F102–H103", "O104–H105", "Si72–O94"]}, "outcome": "Two saddles were found on the path. The step's largest rise is from the path's start to the products apart.", "values": [{"quantity": "barrier", "definition": "The energy of saddle 1 less that of the path's start. It's the path's largest rise from a minimum to a later saddle. Each method takes its own largest such value, among the sound states that it calculated, so in rev-vdW-DF2 it's from the path's start to saddle 2.", "eV": {"r²SCAN+rVV10": 0.58, "CCSD(T) on a cluster": 0.74, "HSE06-D3(BJ)": 0.77, "rev-vdW-DF2": 0.74, "RPBE": 1.05, "ωB97M-V": 0.66}, "agreement": "The slab's 4 methods with dispersion span 0.19 eV, or 33% of r²SCAN+rVV10's value.", "zero_point_term_to_add_eV": {"r²SCAN+rVV10": 0.01}}, {"quantity": "saddle's energy from the gas", "definition": "The energy of saddle 1 less that of the reactants apart. It's negative where the saddle lies below the gas's level. Each method takes its own largest such value, among the sound states that it calculated, so in rev-vdW-DF2 it's from the reactants apart to saddle 2.", "eV": {"r²SCAN+rVV10": -0.83, "CCSD(T) on a cluster": -0.49, "HSE06-D3(BJ)": -0.59, "rev-vdW-DF2": -0.63, "RPBE": 0.2, "ωB97M-V": -0.62}, "agreement": "The slab's 4 methods with dispersion agree on the sign, and span 0.24 eV, or 29% of r²SCAN+rVV10's value. RPBE, without dispersion, has the opposite sign to r²SCAN+rVV10.", "zero_point_term_to_add_eV": {"r²SCAN+rVV10": 0.18}}, {"quantity": "reverse barrier", "definition": "The energy of saddle 1 less that of the path's end. It's the largest such rise on the way back from the path's end. Each method takes its own largest such value, among the sound states that it calculated, so in rev-vdW-DF2 it's from the path's end to saddle 2.", "eV": {"r²SCAN+rVV10": 0.35, "CCSD(T) on a cluster": 0.58, "HSE06-D3(BJ)": 0.35, "rev-vdW-DF2": 0.3, "RPBE": 0.33, "ωB97M-V": 0.48}, "agreement": "The slab's 4 methods with dispersion span 0.18 eV, or 51% of r²SCAN+rVV10's value.", "zero_point_term_to_add_eV": {"r²SCAN+rVV10": -0.04}}, {"quantity": "largest rise", "definition": "Each method's own largest rise from one state to a later one, between the reactants and the products, among the states that it calculated. In r²SCAN+rVV10 it's from the path's start to the products apart.", "eV": {"r²SCAN+rVV10": 1.18, "CCSD(T) on a cluster": 0.99, "HSE06-D3(BJ)": 1.24, "rev-vdW-DF2": 1.23, "RPBE": 1.05, "ωB97M-V": 1.04}, "agreement": "The slab's 4 methods with dispersion span 0.20 eV, or 17% of r²SCAN+rVV10's value.", "zero_point_term_to_add_eV": {"r²SCAN+rVV10": -0.17}}, {"quantity": "adsorption energy", "definition": "The energy of the path's start less that of the reactants apart. It's negative where the gas binds, before it reacts. Only places near the reacting sites were searched.", "eV": {"r²SCAN+rVV10": -1.41, "CCSD(T) on a cluster": -1.23, "HSE06-D3(BJ)": -1.36, "rev-vdW-DF2": -1.37, "RPBE": -0.85, "ωB97M-V": -1.28}, "agreement": "The slab's 4 methods with dispersion agree on the sign, and span 0.13 eV, or 9% of r²SCAN+rVV10's value. RPBE, without dispersion, has the same sign as r²SCAN+rVV10.", "zero_point_term_to_add_eV": {"r²SCAN+rVV10": 0.17}}, {"quantity": "reaction energy", "definition": "The energy of the products apart less that of the reactants apart. It's negative where the step releases energy. The surface after was relaxed from this path's end, and may not be in its lowest form.", "eV": {"r²SCAN+rVV10": -0.24, "CCSD(T) on a cluster": -0.25, "HSE06-D3(BJ)": -0.12, "rev-vdW-DF2": -0.14, "RPBE": -0.12, "ωB97M-V": -0.24}, "agreement": "The slab's 4 methods with dispersion agree on the sign, and span 0.12 eV, or 50% of r²SCAN+rVV10's value. RPBE, without dispersion, has the same sign as r²SCAN+rVV10.", "zero_point_term_to_add_eV": {"r²SCAN+rVV10": 0.0}}, {"quantity": "reaction energy to the lowest product found", "definition": "The same equation's energy, to the lowest product of a separate search over sites and conformers, which a learned potential proposed and DFT relaxed. No path to that product was calculated. This case's series take this value. Its route or site: by a relay. In it Si72 is bonded to F102, O94, O70 and O60; F102 is bonded to Si72.", "eV": {"r²SCAN+rVV10": -0.31, "CCSD(T) on a cluster": -0.3, "HSE06-D3(BJ)": -0.27, "rev-vdW-DF2": -0.27, "RPBE": -0.41, "ωB97M-V": -0.29}, "agreement": "The slab's 4 methods with dispersion agree on the sign, and span 0.04 eV, or 13% of r²SCAN+rVV10's value. RPBE, without dispersion, has the same sign as r²SCAN+rVV10."}, {"quantity": "reaction energy before anything leaves", "definition": "The energy of the path's end less that of the reactants apart.", "eV": {"r²SCAN+rVV10": -1.19, "CCSD(T) on a cluster": -1.07, "HSE06-D3(BJ)": -0.94, "rev-vdW-DF2": -0.93, "RPBE": -0.13, "ωB97M-V": -1.09}, "agreement": "The slab's 4 methods with dispersion agree on the sign, and span 0.26 eV, or 22% of r²SCAN+rVV10's value. RPBE, without dispersion, has the same sign as r²SCAN+rVV10.", "zero_point_term_to_add_eV": {"r²SCAN+rVV10": 0.21}}, {"quantity": "desorption energy of what leaves", "definition": "The energy of the products apart less that of the path's end. It includes the surface's relaxation afterwards, and no barrier to it was searched for.", "eV": {"r²SCAN+rVV10": 0.95, "CCSD(T) on a cluster": 0.83, "HSE06-D3(BJ)": 0.82, "rev-vdW-DF2": 0.78, "RPBE": 0.01, "ωB97M-V": 0.85}, "agreement": "The slab's 4 methods with dispersion agree on the sign, and span 0.17 eV, or 18% of r²SCAN+rVV10's value.", "zero_point_term_to_add_eV": {"r²SCAN+rVV10": -0.21}}], "rate_constants": {"about": "log₁₀ of rates in s⁻¹ over one saddle at one site, by harmonic transition-state theory. Each takes its method's energies, and r²SCAN+rVV10's quantum vibrations of the atoms that the zero-point terms cover, with those under 50 cm⁻¹ raised to that. The spread is that of the methods with dispersion. It isn't the whole error, since tunnelling, other paths, anharmonic motion and the other atoms' entropy are left out. None is given where a barrier is too low for the theory, or from a molecule that the method binds by under 3kT. They haven't been checked against measurements, and aren't rates of growth or etching.", "tables": [{"of": "From the path's start over saddle 1. The molecule can desorb instead, so this doesn't rank gases by how readily they react. The products lie above this saddle, so the whole step can be far slower. In rev-vdW-DF2 another of the path's rises is larger, so there the step can be slower than this.", "rates": [{"celsius": 25, "log10_per_second": {"r²SCAN+rVV10": 1.6, "CCSD(T) on a cluster": -1.2, "HSE06-D3(BJ)": -1.6, "rev-vdW-DF2": -0.1, "RPBE": -6.4, "ωB97M-V": 0.2}, "spread_in_decades": 3.2}, {"celsius": 250, "log10_per_second": {"r²SCAN+rVV10": 5.6, "CCSD(T) on a cluster": 4.1, "HSE06-D3(BJ)": 3.8, "rev-vdW-DF2": 4.7, "RPBE": 1.1, "ωB97M-V": 4.8}, "spread_in_decades": 1.8}, {"celsius": 600, "log10_per_second": {"r²SCAN+rVV10": 7.8, "CCSD(T) on a cluster": 6.8, "HSE06-D3(BJ)": 6.7, "rev-vdW-DF2": 7.2, "RPBE": 5.0, "ωB97M-V": 7.3}, "spread_in_decades": 1.1}]}, {"of": "Backwards from the path's end over saddle 1. The molecule can desorb instead, so this doesn't rank gases by how readily they react. In rev-vdW-DF2 another of the path's rises is larger, so there the step can be slower than this.", "rates": [{"celsius": 25, "log10_per_second": {"r²SCAN+rVV10": 6.3, "CCSD(T) on a cluster": 2.5, "HSE06-D3(BJ)": 6.3, "rev-vdW-DF2": 8.3, "RPBE": null, "ωB97M-V": 4.2}, "spread_in_decades": 5.8}, {"celsius": 250, "log10_per_second": {"r²SCAN+rVV10": 8.2, "CCSD(T) on a cluster": 6.0, "HSE06-D3(BJ)": 8.2, "rev-vdW-DF2": 9.4, "RPBE": null, "ωB97M-V": 7.0}, "spread_in_decades": 3.4}, {"celsius": 600, "log10_per_second": {"r²SCAN+rVV10": 9.1, "CCSD(T) on a cluster": 7.8, "HSE06-D3(BJ)": 9.1, "rev-vdW-DF2": 9.8, "RPBE": null, "ωB97M-V": 8.4}, "spread_in_decades": 2.0}]}]}, "notes": ["Where two minima follow each other on the path, the saddle between them wasn't located. They can differ in conformation or in bonding."], "states": {"about": "All of these are r²SCAN+rVV10's, unless a key names another method. An atom's number is its place in the cell, and a bonded neighbour is any atom within about 1.3 times the sum of the covalent radii, which at a saddle can be a mere contact. Energies count from the surface before the step, with any arriving gas far away. An imaginary wavenumber is from DFT's curvature along a direction that the optimiser's model gave, so its size is a lower limit. Stiff vibrations are the harmonic ones above 1300 cm⁻¹, of the atoms around the reacting bonds alone. A slab's gap and edges are those of the whole thin slab at its k-points, surface states and underside included, so they aren't the material's own. Where a molecule has no bound empty level, its LUMO is a state of its box. The dipole is the whole cell's, and is positive where its positive end is on top.", "in_order": [{"state": "the surface before the step", "is": "a minimum", "lengths_Å": {"Si72–O94": 1.6}, "stiff_vibrations_per_cm": [3634, 3650], "bonded_neighbours_Å": {"Si72": "O94 1.60, O96 1.63, O70 1.64, O60 1.64", "O94": "H95 0.97, Si72 1.60"}, "bader_charges_e": {"Si72": 3.34, "O94": -1.48}, "gap_eV": {"r²SCAN+rVV10": 6.22, "HSE06-D3(BJ)": 7.34}, "band_edges_from_the_vacuum_eV": {"r²SCAN+rVV10": {"highest_filled": -8.15, "lowest_empty": -1.93}, "HSE06-D3(BJ)": {"highest_filled": -9.09, "lowest_empty": -1.75}}, "dipole_e_Å": -0.49}, {"state": "the first arriving gas", "is": "a molecule of HF", "lengths_Å": {"F102–H103": 0.92}, "stiff_vibrations_per_cm": [4095], "bonded_neighbours_Å": {"F102": "H103 0.92", "H103": "F102 0.92"}, "bader_charges_e": {"F102": -0.72, "H103": 0.72}, "homo_lumo_gap_eV": {"r²SCAN+rVV10": 9.73, "HSE06-D3(BJ)": 10.74}}, {"state": "the second arriving gas", "is": "a molecule of H₂O", "lengths_Å": {"O104–H105": 0.96}, "stiff_vibrations_per_cm": [1643, 3811, 3912], "bonded_neighbours_Å": {"O104": "H105 0.96, H106 0.96", "H105": "O104 0.96"}, "bader_charges_e": {"O104": -1.14, "H105": 0.57}, "homo_lumo_gap_eV": {"r²SCAN+rVV10": 7.22, "HSE06-D3(BJ)": 7.97}}, {"state": "the path's start", "is": "a minimum", "energy_eV": -1.41, "lengths_Å": {"Si72–F102": 4.39, "O104–H103": 1.45, "O94–H105": 1.82, "F102–H103": 0.99, "O104–H105": 0.98, "Si72–O94": 1.63}, "stiff_vibrations_per_cm": [1625, 2707, 3285, 3501, 3612, 3766], "bonded_neighbours_Å": {"Si72": "O96 1.60, O70 1.63, O94 1.63, O60 1.64", "O94": "H95 0.97, Si72 1.63", "F102": "H103 0.99", "H103": "F102 0.99", "O104": "H106 0.97, H105 0.98", "H105": "O104 0.98"}, "bader_charges_e": {"Si72": 3.34, "O94": -1.47, "F102": -0.79, "H103": 0.74, "O104": -1.22, "H105": 0.64, "sum over the atoms from the gas": -0.01}, "gap_eV": {"r²SCAN+rVV10": 6.31, "HSE06-D3(BJ)": 7.46}, "dipole_e_Å": -0.78}, {"state": "saddle 1", "is": "a saddle", "energy_eV": -0.83, "lengths_Å": {"Si72–F102": 1.83, "O104–H103": 1.09, "O94–H105": 1.57, "F102–H103": 1.28, "O104–H105": 1.03, "Si72–O94": 1.68}, "angles_deg": {"H103–F102–Si72": 118, "O94–Si72–F102": 85, "F102–H103–O104": 158, "H105–O104–H103": 91, "O104–H105–O94": 145, "Si72–O94–H105": 120}, "imaginary_wavenumber_per_cm": 219, "stiff_vibrations_per_cm": [1305, 1420, 1621, 2025, 2800, 3652, 3667, 3734], "bonded_neighbours_Å": {"Si72": "O96 1.65, O60 1.66, O94 1.68, O70 1.74, F102 1.83", "O94": "H95 0.97, Si72 1.68", "F102": "Si72 1.83", "H103": "O104 1.09", "O104": "H106 0.97, H105 1.03, H103 1.09", "H105": "O104 1.03"}, "bader_charges_e": {"Si72": 3.36, "O94": -1.44, "F102": -0.82, "H103": 0.69, "O104": -1.22, "H105": 0.67}, "gap_eV": {"r²SCAN+rVV10": 6.03, "HSE06-D3(BJ)": 7.14}, "dipole_e_Å": -0.45}, {"state": "intermediate 1", "is": "a minimum", "energy_eV": -1.13, "lengths_Å": {"Si72–F102": 1.67, "O104–H103": 0.97, "O94–H105": 1.02, "F102–H103": 1.87, "O104–H105": 1.59, "Si72–O94": 1.79}}, {"state": "intermediate 2", "is": "a minimum", "energy_eV": -1.06, "lengths_Å": {"Si72–F102": 1.63, "O104–H103": 0.96, "O94–H105": 0.99, "F102–H103": 4.16, "O104–H105": 1.73, "Si72–O94": 1.99}}, {"state": "saddle 2", "is": "a saddle", "energy_eV": -0.89, "lengths_Å": {"Si72–F102": 1.58, "O104–H103": 0.96, "O94–H105": 0.97, "F102–H103": 4.39, "O104–H105": 1.91, "Si72–O94": 2.99}, "angles_deg": {"H103–F102–Si72": 127, "O94–Si72–F102": 58, "F102–H103–O104": 31, "H105–O104–H103": 105, "O104–H105–O94": 172, "Si72–O94–H105": 102}, "imaginary_wavenumber_per_cm": 240, "stiff_vibrations_per_cm": [1649, 1684, 3639, 3746, 3753, 3808, 3844], "bonded_neighbours_Å": {"Si72": "F102 1.58, O60 1.61, O96 1.62, O70 1.63", "O94": "H95 0.96, H105 0.97", "F102": "Si72 1.58", "H103": "O104 0.96", "O104": "H103 0.96, H106 0.97", "H105": "O94 0.97"}, "bader_charges_e": {"Si72": 3.36, "O94": -1.21, "F102": -0.86, "H103": 0.58, "O104": -1.17, "H105": 0.61}, "gap_eV": {"r²SCAN+rVV10": 5.19, "HSE06-D3(BJ)": 6.37}, "dipole_e_Å": -0.4}, {"state": "the path's end", "is": "a minimum", "energy_eV": -1.19, "lengths_Å": {"Si72–F102": 1.59, "O104–H103": 0.96, "O94–H105": 0.98, "F102–H103": 4.35, "O104–H105": 1.77, "Si72–O94": 2.97}, "stiff_vibrations_per_cm": [1647, 1664, 3429, 3742, 3744, 3822, 3844], "bonded_neighbours_Å": {"Si72": "F102 1.59, O60 1.60, O96 1.62, O70 1.63", "O94": "H95 0.96, H105 0.98", "F102": "Si72 1.59", "H103": "O104 0.96", "O104": "H103 0.96, H106 0.97", "H105": "O94 0.98"}, "bader_charges_e": {"Si72": 3.36, "O94": -1.19, "F102": -0.87, "H103": 0.59, "O104": -1.18, "H105": 0.64}, "gap_eV": {"r²SCAN+rVV10": 6.0, "HSE06-D3(BJ)": 7.07}, "dipole_e_Å": -0.14}, {"state": "the surface after the step", "is": "a minimum", "lengths_Å": {"Si72–F102": 1.59}, "stiff_vibrations_per_cm": [3704], "bonded_neighbours_Å": {"Si72": "F102 1.59, O60 1.60, O96 1.61, O70 1.63", "F102": "Si72 1.59"}, "bader_charges_e": {"Si72": 3.36, "F102": -0.86}, "gap_eV": {"r²SCAN+rVV10": 6.29, "HSE06-D3(BJ)": 7.38}, "band_edges_from_the_vacuum_eV": {"r²SCAN+rVV10": {"highest_filled": -8.04, "lowest_empty": -1.75}, "HSE06-D3(BJ)": {"highest_filled": -8.96, "lowest_empty": -1.58}}, "dipole_e_Å": -0.34}, {"state": "the first leaving gas", "is": "a molecule of H₂O", "lengths_Å": {"O94–H105": 0.96}, "stiff_vibrations_per_cm": [1641, 3811, 3915], "bonded_neighbours_Å": {"O94": "H105 0.96, H95 0.96", "H105": "O94 0.96"}, "bader_charges_e": {"O94": -1.14, "H105": 0.57}, "homo_lumo_gap_eV": {"r²SCAN+rVV10": 7.22, "HSE06-D3(BJ)": 7.97}}, {"state": "the second leaving gas", "is": "a molecule of H₂O", "lengths_Å": {"O104–H103": 0.96}, "stiff_vibrations_per_cm": [1642, 3812, 3912], "bonded_neighbours_Å": {"H103": "O104 0.96", "O104": "H106 0.96, H103 0.96"}, "bader_charges_e": {"H103": 0.57, "O104": -1.14}, "homo_lumo_gap_eV": {"r²SCAN+rVV10": 7.22, "HSE06-D3(BJ)": 7.97}}]}, "structures": {"about": "Positions in Å of the reacting groups and the atoms that hold them, with the vacuum along +z. The minima and saddles are r²SCAN+rVV10's. The slab is periodic in its plane, so two bonded atoms may be printed a cell apart.", "the path's start": "O60 7.94 6.02 13.15; O70 9.69 7.19 14.74; Si72 8.27 6.40 14.71; O94 7.09 7.34 15.32; H95 7.12 8.30 15.18; O96 8.51 5.09 15.60; F102 4.83 3.98 15.96; H103 4.68 4.92 15.69; O104 4.50 6.32 15.36; H105 5.35 6.79 15.25; H106 3.90 6.57 14.65", "saddle 1": "O60 7.97 5.98 13.11; O70 9.51 7.05 14.76; Si72 7.99 6.21 14.76; O94 7.11 7.52 15.33; H95 7.50 8.40 15.29; O96 8.48 5.01 15.78; F102 6.39 5.33 14.81; H103 5.33 6.02 14.96; O104 4.71 6.89 15.21; H105 5.54 7.50 15.24; H106 4.08 7.13 14.51", "saddle 2": "O60 7.98 5.91 13.05; O70 9.70 6.72 14.95; Si72 8.62 5.60 14.49; O94 7.11 7.93 15.59; H95 7.04 8.85 15.85; O96 9.38 4.16 14.44; F102 7.44 5.42 15.52; H103 3.92 8.00 15.96; O104 4.33 7.22 15.58; H105 6.19 7.61 15.56; H106 3.79 7.03 14.80", "the path's end": "O60 7.99 5.92 13.05; O70 9.72 6.71 14.97; Si72 8.65 5.59 14.46; O94 7.17 8.05 15.25; H95 7.49 7.86 16.14; O96 9.40 4.16 14.42; F102 7.51 5.46 15.56; H103 4.07 8.13 15.74; O104 4.52 7.35 15.41; H105 6.24 7.73 15.24; H106 3.94 7.04 14.70"}, "run_times": ["search for the step's paths with the learned potential PET-MAD and D3(BJ) (106 atoms): 5,900 s on 16 vCPUs (AMD EPYC).", "starts for a second search with the learned potential PET-MAD and D3(BJ) (106 atoms): 439 s on 8 vCPUs (AMD EPYC).", "searches for saddles and their ends with a learned potential, and not DFT (106 atoms): 143 s on one shared H100.", "single points on a second search's paths with the learned potential PET-MAD and D3(BJ) (106 atoms): 499 s on 4 vCPUs (AMD EPYC).", "r²SCAN+rVV10 relaxation, with the learned potential PET-MAD choosing the steps, 13 runs (100 to 106 atoms): 31 to 151 s each on 16 vCPUs (AMD EPYC, Intel Xeon).", "r²SCAN+rVV10 single point, with a search for lower electronic states, 19 runs (100 to 106 atoms): 43 to 164 s each on 16 vCPUs (AMD EPYC, Intel Xeon).", "r²SCAN+rVV10 relaxation of a molecule in the DFT code, with the learned potential PET-MAD choosing the steps, 4 runs (2 to 3 atoms): 11 to 27 s each on 8 vCPUs (AMD EPYC, Intel Xeon).", "r²SCAN+rVV10 single point of a molecule in the DFT code, with a search for lower electronic states, 4 runs (2 to 3 atoms): 12 to 24 s each on 8 vCPUs (AMD EPYC).", "r²SCAN+rVV10 search for saddles and their ends in the DFT code, with the learned potential PET-MAD choosing the steps (106 atoms): 1,511 s on 16 vCPUs (Intel Xeon).", "search for the lowest product with the learned potential PET-MAD and D3(BJ), 2 runs (103 to 106 atoms): 390 to 754 s each on 16 vCPUs (AMD EPYC).", "first guesses at the step's saddles with the learned potential PET-MAD and D3(BJ) (103 atoms): 278 s on 16 vCPUs (Intel Xeon).", "relaxations with a learned potential, and not DFT (100 atoms): 14 s on one shared H100.", "checks of the proposed structures with the learned potential PET-MAD and D3(BJ) (103 atoms): 99 s on 8 vCPUs (Intel Xeon).", "rev-vdW-DF2 single point, with a search for lower electronic states, 2 runs (100 to 101 atoms): 38 to 41 s each on 16 vCPUs (AMD EPYC, Intel Xeon).", "RPBE single point, with a search for lower electronic states, 2 runs (100 to 101 atoms): 29 to 33 s each on 16 vCPUs (AMD EPYC, Intel Xeon).", "HSE06-D3(BJ) single point, with a search for lower electronic states, 2 runs (100 to 101 atoms): 164 to 169 s each on 16 vCPUs (AMD EPYC).", "ωB97M-V single point, with a search for lower electronic states, 2 runs (100 to 101 atoms): 512 to 1,402 s each on 16 vCPUs (AMD EPYC, Intel Xeon).", "rev-vdW-DF2 single point of a molecule in the DFT code, with a search for lower electronic states, 4 runs (2 to 3 atoms): 9 to 37 s each on 8 vCPUs (AMD EPYC, Intel Xeon).", "RPBE single point of a molecule in the DFT code, with a search for lower electronic states, 4 runs (2 to 3 atoms): 6 to 22 s each on 8 vCPUs (AMD EPYC, Intel Xeon).", "HSE06-D3(BJ) single point of a molecule in the DFT code, with a search for lower electronic states, 4 runs (2 to 3 atoms): 12 to 15 s each on 8 vCPUs (AMD EPYC, Intel Xeon).", "ωB97M-V single point of a molecule in the DFT code, with a search for lower electronic states, 4 runs (2 to 3 atoms): 30 to 61 s each on 8 vCPUs (AMD EPYC, Intel Xeon).", "rev-vdW-DF2 single points on 5 structures in the DFT code, with a search for lower electronic states (106 atoms): 189 s on 16 vCPUs (Intel Xeon).", "RPBE single points on 5 structures in the DFT code, with a search for lower electronic states (106 atoms): 175 s on 16 vCPUs (AMD EPYC).", "HSE06-D3(BJ) single points on 5 structures in the DFT code, with a search for lower electronic states (106 atoms): 64 s on one H200.", "ωB97M-V single points on 5 structures in the DFT code, with a search for lower electronic states (106 atoms): 99 s on one H200.", "r²SCAN+rVV10 force constants by finite differences in the DFT code, 6 runs (100 to 106 atoms): 214 to 814 s each on 16 vCPUs (AMD EPYC, Intel Xeon).", "r²SCAN+rVV10 force constants by finite differences in the DFT code, 4 runs (2 to 3 atoms): 25 to 59 s each on 8 vCPUs (AMD EPYC, Intel Xeon).", "search for adsorbed complexes with the learned potential PET-MAD and D3(BJ), 2 runs (106 atoms): 1,102 to 1,179 s each on 16 vCPUs (AMD EPYC).", "single points of a molecule or a capped cluster in HSE06-D3(BJ), ωB97M-V, r²SCAN+rVV10, in a triple-zeta basis, in the DFT code, 11 runs (2 to 14 atoms): 3 to 11 s each on 8 vCPUs (AMD EPYC, AMD EPYC 9755, Intel Xeon).", "CCSD(T) of a molecule or a capped cluster in a triple-zeta basis, with MP2 in a quadruple-zeta one, in the DFT code, 7 runs (2 to 9 atoms): 4 to 46 s each on 8 vCPUs (AMD EPYC, AMD EPYC 9755, Intel Xeon).", "CCSD(T) of a molecule or a capped cluster in a triple-zeta basis, with MP2 in a quadruple-zeta one, in the DFT code, 4 runs (14 atoms): 23 to 37 s each on 16 vCPUs (AMD EPYC)."]}